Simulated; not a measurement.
{"formula": "RbYS4", "space_group": "P4/nbm", "property": "relaxed structure and formation energy", "method": {"name": "r²SCAN", "program": "dft", "known_error": "On compounds other than oxides and halides in our tests, it missed measured formation enthalpies by 0.06 eV per atom and volumes by 1.6% on average. Its competing phases and elements may have used any of our builds. Put on one zero, their energies agreed within 0.13 meV per atom in nine of ten, but about one magnetic run in fifty ended in another state."}, "notes": ["A learned potential took the relaxation's first steps, and DFT finished it. No distortion of lower symmetry was looked for, except any that an order of spins or orbitals brings, so the crystal may be unstable against one.", "The hull is built from a list of measured and predicted phases of these elements, in the same method. Most of those were relaxed by a learned potential and then loosely by DFT, which in a few left the potential's cell as it was.", "In our tests the cohesive energies of 22 transition metals missed by 0.4 eV per atom on average, and a compound carries its elements' errors in proportion.", "The formation energy is relative to bcc Rb, hcp Y (ferromagnetic in r²SCAN, unlike the real metal; the moments lower that metal by about 40 meV per Y atom) and orthorhombic S₈.", "Our list of phases has no other structure of this formula, so none was compared.", "The gap in r²SCAN is typically 20 to 30% too narrow, by our tests."], "values": {"formation_energy_eV_per_atom": -1.429, "energy_above_hull_meV_per_atom": 12, "cohesive_energy_eV_per_atom": 4.21, "band_gap_eV": 1.39, "gap_is_direct": false, "least_direct_gap_eV": 1.87, "density_g_per_cm3": 3.44, "volume_Å3_per_atom": 24.38, "magnetic_order": "none", "dimensions_of_bonding": 3, "is_polar": false, "nearest_neighbours_Å": {"S–S": 2.11, "Y–S": 2.86, "Rb–S": 3.44}, "neighbours": {"Rb": "8 S at 3.44 Å", "Y": "8 S at 2.86 Å [YS₈ square antiprism]", "S": "1 S at 2.11 Å, 2 Y at 2.86 Å and 2 Rb at 3.44 Å"}, "lowest_mixture_of_other_formulas": [{"formula": "RbYS2", "space_group": "R-3m", "share_of_atoms": 0.667, "formation_energy_eV_per_atom": -2.16, "structure_is_from": "the Materials Project"}, {"formula": "S", "share_of_atoms": 0.333}], "energy_above_that_mixture_meV_per_atom": 12}, "structure": {"origin_choice": 2, "cell": {"a": 5.955, "c": 8.25}, "sites": [["Rb", "2a", 0.25, 0.25, 0], ["Y", "2b", 0.25, 0.25, 0.5], ["S", "8m", 0.125, 0.875, 0.3035]], "relaxed_in": "r²SCAN", "before_relaxation": {"source": "a calculated one, made by putting other elements into a structure from the Materials Project or the Crystallography Open Database and relaxing it with the learned potential PET-OMat", "space_group": "P4/nbm", "origin_choice": 2, "cell": {"a": 5.969, "c": 8.299}, "sites": [["Rb", "2a", 0.25, 0.25, 0], ["Y", "2b", 0.25, 0.25, 0.5], ["S", "8m", 0.1249, 0.8751, 0.305]]}}, "notes_on_the_results": {"notes": ["Through its 8 S, Y shares edges with 4 Y. That count leaves out Rb.", "The relaxed crystal is itself among the listed phases, one from Alexandria.", "No moments survive from a start with parallel spins.", "The band gap is indirect, from Γ to a point near k = (0.29, 0.29, 0). The least direct gap lies at Γ. Here k is in the reciprocal axes of the conventional cell."]}, "run_times": {"relaxation_and_ground_state": ["r²SCAN single point, 2 runs (12 atoms): 8 s (150 k-points) and 16 s (36 k-points, spin-polarised) on 4 vCPUs.", "r²SCAN relaxation (12 atoms, 36 k-points, 5 steps): 17 s on 4 vCPUs (Intel Xeon).", "r²SCAN single point with band energies (12 atoms, 36 k-points, bands at 65 k-points): 4 s on 16 vCPUs (AMD EPYC).", "r²SCAN single point with band energies (12 atoms, 36 k-points, bands at 17 k-points): 14 s on 4 vCPUs (Intel Xeon).", "Together these used 4.7 vCPU-minutes."]}}